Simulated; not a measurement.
{"formula": "MnCr2Se3S", "space_group": "Cm", "property": "phonon spectrum", "method": {"name": "harmonic phonons by finite displacements in r²SCAN", "program": "The DFT code for the forces and phonopy 4.13 for the interpolation, with our own scripts for the force constants and sums", "known_error": "In our tests of r²SCAN on magnetic insulators, mostly with a U, the highest optical frequency at Γ, without any longitudinal shift, was typically 1% from the measured one and at worst 35% (17 crystals), and the entropy, which lacks the spins' part, up to 22% too low (4)."}, "notes": ["The force constants are from frozen waves at 6 distinct wavevectors, on a superlattice that is at least 7 Å across.", "The LO–TO splitting is from Born charges and ε∞ found by perturbation theory with PBEsol+U, on the crystal as relaxed in PBEsol+U, with a U of 2.8 eV on Cr and 3.9 eV on Mn, so the longitudinal modes and the highest frequency are less sure than the rest.", "The optical frequencies at Γ are without the shift of the longitudinal modes.", "On a superlattice under 10 Å across the displacements may be off by 5% or more, since it has few of the long waves on which they rest.", "The sums over the modes are given whether or not the crystal survives to each temperature, and leave out anharmonicity, thermal expansion and the spins' part.", "An instability between the calculated wavevectors could be missed, as could a weak one to a uniform strain.", "The Debye temperature is that of a Debye spectrum with the same mean frequency, and can lie far from the usual one, which rests on the sound waves.", "The dispersion's lines are in the reciprocal axes of the conventional cell, and run from Γ up to the wave that doubles the primitive cell. A point with * is interpolated, which is least sure for the lowest branches, and can make a real mode imaginary. At ζ = 0 the longitudinal modes have their shift for that direction. On a superlattice under 10 Å across, a low mode with * can be off by half or more, as one was in our test of HfVGe.", "Wavevectors q are in the reciprocal axes of the conventional cell.", "The remaining notes are on the crystal's structure and ground state.", "r²SCAN can choose the wrong magnetic order, or give one to a crystal that really has none."], "caution": "The crystal's structure or ground state is in some doubt; see the notes after the results.", "structure": {"cell": {"a": 13.469, "b": 3.651, "c": 6.307, "beta": 116.4}, "sites": [["Mn", "2a", 0, 0, 0], ["Cr", "2a", 0.2494, 0, 0.2541], ["Cr", "2a", 0.735, 0, 0.7711], ["Se", "2a", 0.3581, 0, 0.7086], ["Se", "2a", 0.6286, 0, 0.3158], ["Se", "2a", 0.865, 0, 0.2079], ["S", "2a", 0.1357, 0, 0.8337]], "relaxed_in": "r²SCAN", "starting_structure": "a calculated one from the Materials Project"}, "values": {"has_imaginary_modes": false, "highest_frequency_cm-1": 351, "optical_frequencies_at_gamma_cm-1": [101, 112, 128, 130, 150, 156, 168, 170, 173, 181, 212, 230, 244, 245, 281, 299, 300, 334], "highest_longitudinal_frequency_at_gamma_cm-1": 346, "frequencies_at_zone_boundary_cm-1": {"q = (0, 0, 1/2)": [49, 62, 84, 92, 107, 112, 122, 131, 152, 163, 177, 183, 196, 201, 233, 243, 258, 270, 297, 298, 337], "q = (1, 0, 0)": [52, 55, 82, 88, 96, 131, 136, 149, 153, 154, 168, 173, 199, 214, 220, 247, 249, 286, 300, 301, 348], "q = (1, 0, 1/2)": [60, 72, 87, 88, 118, 121, 121, 131, 151, 166, 176, 176, 186, 206, 223, 246, 259, 272, 298, 299, 351], "q = (1/2, 1/2, 1/2)": [95, 110, 116, 124, 127, 131, 140, 148, 152, 172, 174, 181, 208, 215, 232, 238, 244, 278, 295, 302, 311], "q = (1/2, 1/2, 0)": [100, 103, 112, 122, 131, 134, 138, 154, 159, 173, 182, 183, 205, 210, 237, 244, 248, 266, 288, 293, 312]}, "dispersion_cm-1": {"(ζ, 0, 0)": {"ζ = 0": [0, 0, 0, 101, 113, 128, 131, 153, 156, 169, 173, 181, 189, 214, 237, 244, 245, 281, 299, 301, 341], "ζ = 1/4*": [17, 18, 30, 98, 114, 127, 129, 153, 156, 169, 172, 178, 192, 213, 234, 245, 246, 282, 299, 301, 342], "ζ = 1/2*": [33, 34, 58, 93, 112, 124, 132, 151, 155, 165, 171, 175, 196, 212, 228, 246, 248, 284, 300, 300, 344], "ζ = 3/4*": [46, 48, 79, 86, 102, 128, 135, 149, 154, 158, 169, 174, 198, 213, 223, 246, 249, 285, 300, 301, 347], "ζ = 1": [52, 55, 82, 88, 96, 131, 136, 149, 153, 154, 168, 173, 199, 214, 220, 247, 249, 286, 300, 301, 348]}, "(0, ζ, 0)": {"ζ = 0": [0, 0, 0, 104, 112, 128, 130, 150, 159, 168, 170, 180, 181, 212, 230, 245, 251, 281, 300, 312, 334], "ζ = 1/4*": [60, 69, 107, 115, 123, 137, 141, 146, 155, 163, 172, 183, 198, 208, 220, 242, 261, 268, 294, 310, 322], "ζ = 1/2*": [100, 102, 114, 122, 131, 133, 135, 157, 159, 173, 180, 184, 205, 210, 236, 244, 249, 266, 288, 293, 312], "ζ = 3/4*": [72, 90, 103, 104, 124, 125, 144, 150, 164, 169, 178, 179, 200, 209, 215, 244, 258, 267, 293, 305, 326], "ζ = 1": [52, 55, 82, 88, 96, 131, 136, 149, 153, 154, 168, 173, 199, 214, 220, 247, 249, 286, 300, 301, 348]}, "(0, 0, ζ)": {"ζ = 0": [0, 0, 0, 101, 112, 128, 131, 150, 156, 169, 172, 173, 181, 214, 233, 244, 255, 281, 299, 307, 336], "ζ = 1/8*": [17, 20, 34, 100, 108, 125, 130, 149, 157, 163, 174, 176, 185, 214, 232, 244, 255, 280, 299, 305, 336], "ζ = 1/4*": [32, 38, 68, 98, 99, 117, 126, 146, 157, 159, 175, 180, 192, 211, 231, 243, 255, 277, 298, 302, 337], "ζ = 3/8*": [44, 54, 87, 96, 98, 110, 121, 140, 154, 162, 176, 182, 195, 205, 232, 243, 256, 273, 297, 299, 337], "ζ = 1/2": [49, 62, 84, 92, 107, 112, 122, 131, 152, 163, 177, 183, 196, 201, 233, 243, 258, 270, 297, 298, 337]}}, "density_of_states": {"bin_width_cm-1": 20, "percent_of_modes": [0, 0, 2, 3, 6, 9, 11, 11, 11, 6, 8, 4, 9, 5, 6, 6, 2, 1]}, "mean_frequency_cm-1": 186, "mean_frequency_by_element_cm-1": {"Mn": 138, "Cr": 222, "Se": 153, "S": 258}, "debye_temperature_of_the_mean_frequency_K": 356, "widest_gap_cm-1": 0, "zero_point_energy_meV_per_atom": 34.5, "vibrational_free_energy_meV_per_atom": {"50 K": 34, "100 K": 31, "200 K": 15, "298 K": -13, "600 K": -138, "1000 K": -364}, "vibrational_entropy_J_per_K_mol_atoms": {"50 K": 2.4, "100 K": 9.3, "200 K": 22.0, "298 K": 30.9, "600 K": 47.6, "1000 K": 60.2}, "isochoric_heat_capacity_J_per_K_mol_atoms": {"50 K": 5.7, "100 K": 14.5, "200 K": 21.2, "298 K": 23.1, "600 K": 24.5, "1000 K": 24.8}, "isochoric_specific_heat_at_298_K_J_per_g_K": 0.379, "mean_on_site_force_constant_N_per_m": {"Mn": 69, "Cr": 166, "Se": 120, "S": 136}, "rms_displacement_along_one_axis_at_298_K_Å": {"Mn": 0.102, "Cr": 0.078, "Se": 0.082, "S": 0.083}, "rms_displacement_along_one_axis_at_0_K_Å": {"Mn": 0.05, "Cr": 0.042, "Se": 0.04, "S": 0.049}, "rms_displacement_by_axis_at_298_K_Å": {"Mn": {"a": 0.09, "b": 0.107, "c": 0.11}, "Cr": {"a": 0.081, "b": 0.075, "c": 0.075}, "Se": {"a": 0.085, "b": 0.079, "c": 0.08}, "S": {"a": 0.082, "b": 0.081, "c": 0.081}}}, "ground_state": {"method": "r²SCAN", "program": "dft", "energy_above_hull_meV_per_atom": 30, "magnetic_order": "antiferromagnetic"}, "notes_on_the_results": {"notes": ["The zone's boundary is listed only where a wave doubles the cell. The softest mode there has 53% of its kinetic energy on Se, 24% on Cr and 13% on Mn, and moves the atoms mostly along a.", "The spectrum has no gap wider than 6 cm⁻¹.", "The forces are those of its calculated antiferromagnetic order at 0 K.", "The remaining notes are on the crystal's structure and ground state.", "Without a U, the gap in r²SCAN of a compound with moments on an open d shell can be several times too narrow."]}, "run_times": {"this_property": ["r²SCAN single point, 113 runs (spin-polarised): from 34 s to 1.7 min (both of those: 14 atoms, 192 k-points) on 16 vCPUs, summing to 2.0 h.", "PBEsol+U single point (14 atoms, 36 k-points, spin-polarised): 15 s on 4 vCPUs (AMD EPYC).", "PBEsol+U single point, 2 runs (14 atoms, spin-polarised): 12 s (150 k-points) and 20 s (192 k-points) on 16 vCPUs (AMD EPYC).", "PBEsol+U relaxation (14 atoms, 72 k-points, spin-polarised, 5 steps): 23 s on 16 vCPUs (AMD EPYC).", "PBEsol+U single point with band energies, 2 runs (14 atoms, 150 k-points, spin-polarised): 19 s (bands at 23 k-points) and 40 s (bands at 155 k-points) on 16 vCPUs (AMD EPYC).", "PBEsol+U DFPT permittivity and Born charges with their ground state (14 atoms, 150 k-points, further k-points of its own for the field's response, spin-polarised): 99 s on 16 vCPUs (AMD EPYC).", "phonopy, phonon spectrum and thermal properties from given force constants (7 atoms): 3 s on 4 vCPUs (AMD EPYC).", "phonopy, phonon density of states from given force constants (7 atoms): 3 s on 4 vCPUs (AMD EPYC).", "phonopy, phonon dispersion from given force constants (7 atoms): 2 s on 4 vCPUs (AMD EPYC).", "Together these used 34 vCPU-hours."]}}